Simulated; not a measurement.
{"formula": "MgTi2O4", "space_group": "Imma", "property": "lattice thermal conductivity", "of": {"temperature_K": 300}, "method": {"name": "the phonons' Boltzmann equation by relaxation times, with three-phonon and isotope scattering but none by spins, and wave-like tunnelling between branches, on forces from r²SCAN+U", "program": "The DFT code and phono3py 4.13, with our own scripts for the force constants", "known_error": "In our tests near 300 K, some in PBEsol, crystals that were too anharmonic for this method or had imaginary modes came out at 0.3 to 4 times the measured value."}, "notes": ["The crystal is taken as perfectly ordered, and any mixing of its elements on one kind of site, as in a solid solution, would usually lower the conductivity, and greatly if their masses differ widely.", "An element's sites are numbered in the order in which the structure lists them.", "Wavevectors q are in the reciprocal axes of the conventional cell.", "The remaining notes are on the crystal's structure and ground state.", "r²SCAN+U can choose the wrong magnetic order, or give one to a crystal that really has none.", "A U can give moments to a compound with one d electron that really has none, as it does the metal SrVO₃, and VO₂, whose ions really pair."], "caution": "Some of these results are doubtful; see the notes after them.", "structure": {"cell": {"a": 5.938, "b": 6.004, "c": 8.706}, "sites": [["Mg", "4a", 0, 0, 0], ["Ti", "4c", 0.25, 0.25, 0.25], ["Ti", "4e", 0, 0.25, 0.6215], ["O", "8h", 0, 0.0031, 0.2389], ["O", "8i", 0.2435, 0.25, 0.0207]], "relaxed_in": "r²SCAN+U (U = 1.4 eV on Ti)", "starting_structure": "a calculated one from the Materials Project"}, "values": {"conductivity_W_per_m_K": null}, "ground_state": {"method": "r²SCAN+U", "program": "dft", "energy_above_hull_meV_per_atom": 60, "magnetic_order": "antiferromagnetic"}, "notes_on_the_results": {"notes": ["The conductivity isn't settled, since the fitted force constants give imaginary phonons, among them one of 10i cm⁻¹ at q = (0, 1/5, 0) (in the Brillouin zone of Imma), moving the atoms mostly along a, with 54% of its kinetic energy on Ti (28% on Ti2 and 26% on Ti1), 34% on O (17% on O1 and 17% on O2) and 12% on Mg, so the crystal may be unstable at 0 K in this method, though the error from the fit or the k-points can be as large in a soft mode.", "With the imaginary modes simply left out, phono3py gives 14 W/(m K) at 300 K, as a mean over directions, with principal values from 13 to 15. That is by relaxation times and tunnelling, and without four-phonon scattering. It may be far off, and counts as no value. In our test in DFT, five real crystals with modes of up to 110i cm⁻¹ came out at 0.3 to 1.9 times their measured conductivities.", "The forces are those of the antiferromagnetic state that was calculated, at 0 K. Its spins or orbitals then have less symmetry than the crystal, so the fit averages the force constants over their domains, and misses the harmonic forces by 2.8%. Heat that the spins carry is left out, and so is their scattering of phonons. That scattering would lower the lattice's part, above all where the spins are disordered. In our test at 300 K, MnF₂, MnO and MnTe, and NiO and Fe₂O₃ with a U, came out at 0.7 to 1.4 times their measured conductivities, but Cr₂O₃ at 3.4 times.", "A separate calculation of its harmonic spectrum, by frozen waves, found no imaginary mode at its own wavevectors.", "The remaining notes are on the crystal's structure and ground state.", "The crystal lies 60 meV per atom above another structure of this formula, one from the Materials Project in space group P4_1."]}, "run_times": {"this_property": ["Drawing of randomly displaced supercells: 2 s on 4 vCPUs (Intel Xeon).", "r²SCAN+U single point, 104 runs (spin-polarised): from 17 s (42 atoms, 12 k-points) to 4.5 min (70 atoms, 3×3×3 k-mesh) on 16 vCPUs, summing to 2.3 h.", "PBEsol+U single point, 4 runs (14 atoms, spin-polarised): from 14 s (45 k-points, light settings) to 28 s (72 k-points) on 4 vCPUs (Intel Xeon), summing to 77 s.", "PBEsol+U single point (14 atoms, 245 k-points, spin-polarised): 26 s on 16 vCPUs (Intel Xeon).", "PBEsol+U search for the lowest filling of the orbitals, 2 runs (14 atoms, 16 k-points, spin-polarised, light settings): 9 to 27 s each on 4 vCPUs.", "PBEsol+U relaxation (14 atoms, 72 k-points, spin-polarised, 6 steps): 16 s on 16 vCPUs (Intel Xeon).", "PBEsol+U single point with band energies, 2 runs (14 atoms, 245 k-points, spin-polarised): 25 s (bands at 135 k-points) and 31 s (bands at 80 k-points) on 16 vCPUs (Intel Xeon).", "PBEsol+U DFPT permittivity and Born charges with their ground state (14 atoms, 5×5×5 k-mesh, further k-points of its own for the field's response, spin-polarised): 4.9 min on 16 vCPUs (Intel Xeon).", "phono3py, harmonic phonons, after a fit of force constants to given forces (14 atoms, 630 q-points): 80 s on 16 vCPUs (AMD EPYC).", "phono3py, phonon Boltzmann transport by relaxation times with three-phonon scattering, after a fit of force constants to given forces (14 atoms, 630 q-points): 3.9 min on 16 vCPUs (AMD EPYC).", "Together these used 40 vCPU-hours."]}}